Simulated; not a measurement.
{"formula": "MgZn3O4", "space_group": "Pmn2_1", "property": "point defect", "of": {"defect": "Al on Zn's site", "site": ["Zn", "2a", 0, 0.8307, 0.4997]}, "method": {"name": "r²SCAN supercell at one k-point, searched from several starting structures in PBEsol, relaxed in VASP, given its energies by single points in our DFT code, corrected for its size, and set against HSE06's band edges", "program": "VASP 6.6.1 for the supercells' structures, with our DFT code for their energies, our DFT code for the band edges and the permittivity, and pydefect 0.10.1 for the correction", "known_error": "Twenty donors' levels were 0.15 eV from measured ones on average, but the seven deeper than 0.1 eV were 0.4 off and the worst 1.4; formation energies were 0.5 eV off for Schottky and Frenkel pairs, nearly all in halides, and a like calculation of neutral oxygen vacancies was 0.8 eV off. All those tests but the oxygen vacancies' had VASP's energies for the supercells, and not our DFT code's. The cells weren't relaxed again in our DFT code, which would usually change the energies only slightly."}, "notes": ["Charges from +1 to −1 were calculated, in a supercell of 64 atoms whose images lie 10.0 Å apart. There, at one mean-value k-point, away from Γ, VASP relaxed nine defect structures with PBEsol, and then, with r²SCAN, the best at each charge that the defect held. A relaxation stops, often at its first step in the second functional, once it is predicted to gain under 4 meV more in the first or 8 meV in the second, and that gain is counted. One that runs out of steps may have up to 50 meV left. The size correction (after Kumagai and Oba) uses a static permittivity of 7.6 to 8.5 by axis. Of two sites it is on the one that is lowest at a charge of +1, by 0.00 eV in PBEsol. Its other charges were started only there, and on another site its levels may differ.", "The remaining notes are on the crystal's structure and ground state.", "The gap of an oxide of Zn, Cd, In or tetravalent Sn in r²SCAN is often half the real one."], "caution": "Some of these results are doubtful; see the notes after them.", "values": {"host_band_gap_eV": 3.2, "stable_charges": [1, 0], "further_charges_may_be_stable": true, "transition_levels": [{"charges": "+1/0", "above_valence_band_eV": 3.15, "below_conduction_band_eV": 0.06, "kind": "shallow donor"}], "formation_energy_with_fermi_level_at_valence_band_top_eV": {"+1": -2.54, "0": 0.6}, "formation_energy_with_fermi_level_in_mid_gap_eV": -0.94, "growth_for_these_energies": {"favours_the_defect": "most", "chemical_potentials_from_elements_at_0_K_eV": {"Al": -3.59, "Zn": 0.0}, "in_equilibrium_with": ["the phases into which the crystal would decompose, in its place", "elemental Zn", "solid MgO from the Materials Project", "solid ZnAl₂O₄ from the Materials Project"]}}, "structure": {"cell": {"a": 6.486, "b": 5.617, "c": 5.187}, "sites": [["Mg", "2a", 0, 0.1659, 0], ["Zn", "2a", 0, 0.8307, 0.4997], ["Zn", "4b", 0.2499, 0.3342, 0.5], ["O", "2a", 0, 0.1657, 0.6195], ["O", "2a", 0, 0.8339, 0.1175], ["O", "4b", 0.2487, 0.3326, 0.1178]], "relaxed_in": "r²SCAN", "starting_structure": "a calculated one from the Alexandria database"}, "ground_state": {"method": "r²SCAN", "program": "our DFT code", "energy_above_hull_meV_per_atom": 24, "magnetic_order": "none"}, "notes_on_the_results": {"notes": ["Aligned by the mean electrostatic potential, HSE06's valence-band top lies 0.92 eV below r²SCAN's, and its conduction-band bottom 0.34 eV above r²SCAN's, whose gap is 1.95 eV with the supercell's settings. Unless it is said below, a deep level stays put while those edges move, so its depth changes by that edge's shift.", "The formation energies and levels are from single points in our DFT code with r²SCAN, at the same k-point, on the structures that VASP relaxed: the perfect cell's and the defect's at a charge of +1. The elements' energies are our DFT code's too, as the chemical potentials are. The structures, the spins, the orbitals that decide which states count and the band masses are VASP's. So are r²SCAN's own gap and band edges above.", "The level (+1/0) is shallow: no deeper state of its electron was found by a search that began in PBEsol, and a hydrogen-like model with a calculated band mass of 0.27 free-electron masses binds it by roughly 0.058 eV.", "At a charge of +1, it has 4 O at 1.80 Å, where Zn had 4 O at 1.98 Å.", "These energies put the crystal 24 meV per atom above its competing phases of other formulas, which is within the functional's error, so it is taken as level with them, which narrows the chemical potentials' range or fixes them.", "At a charge of −1 the extra electrons spread widely from each of the search's usual starting structures that settled in PBEsol, whose conduction band lies too low. So four distorted starting structures were relaxed again at a k-point where that band lies 1.08 eV higher. None gave a settled structure with those electrons localised in the gap. A DX centre isn't ruled out.", "O₂ is taken as no richer than at 1000 K and 1 bar, and all else is at 0 K. With the Fermi level less than 2.54 eV above the valence-band top its energy is below zero, so it would form until it had pushed the Fermi level back.", "Only the nearest neighbours are listed, so longer bonds may be left out. HSE06 often makes so wide a gap too narrow, by a few tenths of an eV or, in the widest, by over 2 eV, so levels may lie further from one edge or both than is given, and one just inside the true gap may be missed. The edges' error also passes into the formation energies of charged states, and of those with a shallow or localised carrier."]}, "run_times": {"this_property": ["Our DFT code, r²SCAN single point, 3 runs: from 11 s (16 atoms, 48 k-points) to 50 s (64 atoms, 1 k-point) on 4 vCPUs, summing to 1.8 min.", "Our DFT code, HSE06 single point with band energies (16 atoms, 54 k-points, bands at 1 k-point): 48 s on 16 vCPUs (AMD EPYC).", "Our DFT code, r²SCAN single point with band energies (16 atoms, 108 k-points, bands at 4 k-points): 14 s on 4 vCPUs (AMD EPYC).", "Our DFT code, r²SCAN DFPT Γ-point phonons, permittivity and Born charges with their ground state (16 atoms, 96 k-points, further k-points of its own for the field's response): 77 s on 16 vCPUs (AMD EPYC).", "pydefect, finite-size charge corrections, 8 runs: 2 to 3 s each on 4 vCPUs (AMD EPYC), summing to 17 s.", "Its runs, timed or not, include those on the perfect crystal, and any on an element, but not those behind its hull of competing phases."]}}